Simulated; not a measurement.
{"formula": "PtGa8O8", "space_group": "Fm-3m", "property": "spin–orbit splittings at the band edges", "method": {"name": "r²SCAN with spin–orbit coupling", "program": "dft", "known_error": "In our tests on 11 semiconductors with no atom heavier than tellurium, r²SCAN's split-off energies were typically 5% under the measured ones (in Carrier and Wei, arXiv:cond-mat/0403409), while its gaps are usually too narrow, and its spin splittings have had only one test against measurement (Sakano et al., arXiv:1205.3005)."}, "notes": ["The bands, and so the gap, were made self-consistent with spin–orbit coupling, with no atom moved.", "The crystal has an inversion, which with time reversal keeps every level twofold, so no band's spins are split.", "The remaining notes are on the crystal's structure and ground state.", "In our tests on compounds of Rh, Ir, Pd, Pt or Au with oxygen or a halogen, the gap in r²SCAN was typically 30 to 50% narrower than HSE06's, which may itself be too wide.", "With spin–orbit coupling a gap in r²SCAN is usually too narrow, so it needn't be nearer the real one than the gap without."], "values": {"r²SCAN_gap_without_the_coupling_eV": 2.21, "r²SCAN_gap_with_the_coupling_eV": 2.08, "valence_top_at": "Γ", "conduction_bottom_at": "Γ", "valence_split_off_energy_eV": 0.46, "valence_spin_splitting_meV": 0, "valence_spin_splitting_coefficient_α_eV_Å": 0, "conduction_spin_splitting_meV": 0, "conduction_spin_splitting_coefficient_α_eV_Å": 0}, "structure": {"cell": {"a": 9.405}, "sites": [["Pt", "4a", 0, 0, 0], ["Ga", "8c", 0.25, 0.25, 0.25], ["Ga", "24e", 0.2573, 0, 0], ["O", "32f", 0.364, 0.364, 0.364]], "relaxed_in": "r²SCAN", "starting_structure": "a guess, made by putting other elements into another crystal's structure, and relaxing or resizing it with learned potentials"}, "ground_state": {"method": "r²SCAN", "program": "dft", "energy_above_hull_meV_per_atom": 1, "magnetic_order": "none"}, "notes_on_the_results": {"notes": ["Without the coupling, the valence edge at Γ is a threefold level. With it, the edge there is fourfold, counting spins, and a twofold level lies 457 meV lower, which is the split-off energy.", "Without the coupling, the conduction edge isn't a threefold level that lies clear of the other bands, so it gets no split-off energy."]}, "run_times": {"this_property": ["r²SCAN+SOC single point with band energies (17 atoms, 4×4×4 k-mesh, with a search for the band edges over many further k-points): 10 s on 16 vCPUs (AMD EPYC)."]}}